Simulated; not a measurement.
{"property": "adsorption energy", "adsorbate": "MoF6", "adsorbate_name": "molybdenum hexafluoride", "adsorbate_formula": "F6Mo", "surface": "a free monolayer of h-BN", "series": ["Adsorption of compounds of Mo on a free monolayer of h-BN, changing the ligands", "Adsorption of the compounds MF6 on a free monolayer of h-BN, changing the central atom M", "Adsorption of MoF6 on layered materials, changing the material"], "definition": "The energy of the slab with one adsorbate, less those of the relaxed clean slab and the free adsorbate, so that a negative one means binding. It has no zero-point, thermal or spin–orbit term.", "method": "Plane-wave PAW DFT, with a dipole correction and Gaussian smearing of 0.01 eV, extrapolated to none. r²SCAN+rVV10 relaxed the slabs at a cutoff of 570 eV with the Γ point. rev-vdW-DF2, RPBE-D3, HSE06-D3 and ωB97M-V are self-consistent single points on those structures, at 510 eV (570 for ωB97M-V). D3 is the dftd3 library's, with zero damping for RPBE and Becke–Johnson damping for HSE06. The free adsorbate is in a box, at Γ. The DFT code's cutoffs are the middle of a smooth edge, and its single points have its search for lower electronic states. The slab's runs have no spin, and that with the adsorbate was tested for a magnetic state.", "slab": "The sheet has the bulk crystal's lattice, and one atom is held so that it can't drift. Its cell has 25 B and 25 N, and one adsorbate on one side, which is 0.74 per nm².", "search": "The learned potential PET-MAD with D3 and another learned potential proposed poses from 240 starts and 48 further moves. DFT took a few steps in 10 trials, and went on to relax 4. The search was for the whole molecule, and didn't look for its reactions, whose products may lie much lower. Starts were put in contact, so a barrier may lie between the gas and a structure here.", "known_errors": "Against 9 measured energies of hydrocarbons, N₂ and CO on graphite or graphene, r²SCAN+rVV10 passed our check. It missed them by 0.01 eV on average (3% of their mean), and changes between like cases by 0.02 eV (7%). The other methods' errors in the energies were 6% in rev-vdW-DF2 and 6% in RPBE-D3. None of those adsorbates had F or Mo, so this case counts as unchecked. In 76 adsorptions of molecules on silicon and, less often, its oxide and nitride, mostly weak ones, the mean differences from our values corrected to CCSD(T) were 8% (0.05 eV) for r²SCAN+rVV10, 10% for rev-vdW-DF2, 12% for ωB97M-V, 15% for RPBE-D3 and 17% for HSE06-D3. In 70 random cases, two searches that were at least as thorough as this one differed by over 0.05 eV in five (by up to 1.2 eV, or about 50%), and in a sixth only one of them found a minimum with the molecule whole. So a lower structure is missed in a few per cent or more. In 25 cases, 1.3 to 2 times the area moved the energy by 0.02 eV on average (1%), and 0.19 at most. In 27 cases on nine crystalline faces, a slab half as thick again moved it by 0.01 eV on average (1%) and 0.08 at most, but on rutile TiO₂(110) the thickness moved it by up to 0.3 eV (12%).", "adsorption_energy_eV": {"r²SCAN+rVV10": -0.31, "rev-vdW-DF2": -0.25, "RPBE-D3": -0.27, "HSE06-D3": -0.29, "ωB97M-V": -0.27}, "agreement": "The 5 functionals agree on the sign. They span 0.06 eV, or 19% of r²SCAN+rVV10's value.", "in_r²SCAN+rVV10": {"geometry": {"about": "A bond here is a distance within 0.4 Å of the sum of two covalent radii, or 0.3 Å with H.", "binding": "No atom of it is within bonding distance of the surface, and it has no ordinary hydrogen bond.", "pair_that_comes_nearest_to_a_bond_ang": {"adsorbate Mo to surface B": 3.93}, "height_of_its_lowest_F_over_the_outermost_B_and_N_ang": 2.84, "its_most_changed_bonds_free_and_adsorbed_ang": {"Mo–F": [[1.829, 1.833], [1.829, 1.833], [1.829, 1.833], [1.829, 1.83]]}, "largest_move_in_the_slab_but_for_H_ang": {"B": 0.02}, "shortest_distance_to_its_periodic_images_ang": 9.91}, "parts_of_the_energy_eV": {"straining_the_slab": 0.0, "straining_the_adsorbate": 0.0, "joining_the_two_in_those_shapes": -0.31}, "rVV10's_term_within_the_whole_eV": -0.2, "bader_charges_e": {"net_on_the_adsorbate's_atoms": -0.08}, "dipole_of_the_free_adsorbate_debye": 0.0, "shift_of_the_vacuum_level_on_adsorption_eV": 0.13, "structure": {"about": "In Å, from the slab's nearest atom, with z along the outward normal.", "cell_ang": [[12.503, 0.0, 0.0], [-6.251, 10.828, 0.0], [0.0, 0.0, 21.0]], "adsorbate": ["Mo -2.49 0.00 3.92", "F -2.49 -1.49 2.85", "F -2.49 1.50 4.97", "F -3.78 -0.75 4.97", "F -3.78 0.74 2.85", "F -1.19 -0.75 4.97", "F -1.20 0.74 2.85"], "nearest_atoms_of_the_slab": ["B 0.00 0.00 0.00", "N 0.00 1.44 -0.01", "B -1.25 -2.17 0.00", "B -3.75 2.16 0.00", "B -1.25 2.16 0.00", "N -5.00 1.44 -0.01", "B -5.00 0.00 0.00", "N -2.50 -2.89 -0.01", "B -3.75 -2.17 0.00", "N -1.25 -0.72 0.00", "N -2.50 1.44 0.00", "N -3.75 -0.72 0.00", "B -2.50 0.00 -0.01"]}}, "orbital_levels_from_the_vacuum_eV": {"about": "A thin slab's edges differ from a thick crystal's, and may be those of either face. An empty level within 1.2 eV of the vacuum is left out.", "r²SCAN+rVV10": {"clean_slab_over_the_whole_zone": {"highest_filled": -6.03}, "free_adsorbate": {"highest_filled": -11.13, "lowest_empty": -6.26}, "clean_slab_on_the_mesh": {"highest_filled": -6.44}, "with_the_adsorbate_on_the_mesh": {"highest_filled": -6.57, "lowest_empty": -6.17, "shares_of_those_on_the_adsorbate": [0.0, 1.0]}}, "HSE06": {"clean_slab_over_the_whole_zone": {"highest_filled": -6.57}, "free_adsorbate": {"highest_filled": -12.32, "lowest_empty": -6.09}, "clean_slab_on_the_mesh": {"highest_filled": -7.0}, "with_the_adsorbate_on_the_mesh": {"highest_filled": -7.03, "lowest_empty": -6.07, "shares_of_those_on_the_adsorbate": [0.0, 0.99]}}}, "runs_below": "They are those on the slab with its adsorbate, and any that ran out of memory. The references' had like inputs, and are left out with their warnings. The first steps were stopped after six on purpose, which the DFT code can call a failure.", "run_times": ["relaxations with a learned potential, and not DFT (57 atoms): 31 s on one shared H100.", "search for poses with the learned potential PET-MAD-S 1.6.0 and D3 (57 atoms): 731 s on 16 vCPUs (AMD EPYC).", "r²SCAN+rVV10 first steps from several poses in the DFT code, 3 runs (57 atoms): 54 to 323 s each on 8 vCPUs (AMD EPYC, Intel Xeon).", "r²SCAN+rVV10 relaxation, 4 runs (57 atoms): 13 to 71 s each on 8 vCPUs (AMD EPYC).", "r²SCAN+rVV10 single point, 2 runs (57 atoms): 129 to 288 s each on 8 vCPUs (Intel Xeon).", "rev-vdW-DF2 and RPBE single points (57 atoms): 31 s on 8 vCPUs (AMD EPYC).", "HSE06 single point (57 atoms): 91 s on 8 vCPUs (AMD EPYC).", "ωB97M-V single point (57 atoms): 259 s on 8 vCPUs (AMD EPYC)."]}